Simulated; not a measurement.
{"formula": "AgCl", "space_group": "Fm-3m", "property": "a structure, formation energy and energy above competing phases from up to four learned potentials", "method": {"name": "a look by learned potentials, starting from the crystal as relaxed in r²SCAN", "program": "UPET 0.3.1; MACE 0.3.16; ASE 3.30", "run_in": "the learned potential PET-MAD", "as_run": ["Learned potentials relaxed the crystal again, with its symmetry kept, so the structure and all values here come from their relaxations and not from DFT's. They give no moments and no gap. This is PET-MAD's structure."], "in_general": "Up to four learned potentials, and not DFT, relax the crystal, its elements and its likeliest competing phases: PET-MAD 1.6 and PET-OMATPES, which learned r²SCAN, and PET-OMat and MACE-MPA-0, which learned PBE. The first that suits it gives the values. None has dispersion or tells magnetic orders apart. For nine in ten dense, nonmagnetic crystals, volume was within 1% of r²SCAN's, and energy above competing phases within 25 meV per atom. ASE relaxes each structure, and our own scripts compare their energies. A gas is taken as a solid, with a fixed correction to r²SCAN's gas in the potentials that learned that functional."}, "notes": ["potential | learned from | space group | volume (Å³ per atom) | formation energy (eV per atom) | height above the lowest mixture (meV per atom) | height above the formula's lowest other listed structure (meV per atom)", "Fixed settings of the potentials' relaxations of a crystal and its competing phases, unless a run says otherwise: BFGS moves the atoms and the cell together, in steps of up to 0.15 Å, until the forces are under 0.003 eV/Å or ten energies in a row lie within 0.04 meV per atom. It stops after 300 steps, or fewer in a cell of over 20 atoms, and has then settled only if its energy moved by under 2 meV per atom in the last fifth of those steps."], "values": {"volume_in_a_learned_potential_at_its_own_relaxed_structure_in_Å³_per_atom": 21.45, "formation_energy_in_a_learned_potential_at_its_own_relaxed_structures_in_eV_per_atom": -0.638, "energy_above_competing_phases_in_a_learned_potential_at_its_own_relaxed_structures_in_meV_per_atom": -33}, "structure": {"cell": {"a": 5.545}, "sites": [["Ag", "4a", 0, 0, 0], ["Cl", "4b", 0.5, 0.5, 0.5]], "relaxed_in": "r²SCAN", "starting_structure": "a measured one from the Crystallography Open Database"}, "notes_on_the_results": {"notes": ["Learned potentials relaxed the crystal again, with its symmetry kept, so the structure and all values here come from their relaxations and not from DFT's. They give no moments and no gap. This is PET-MAD's structure.", "Relaxed AgCl: space group Fm-3m, 2 atoms in the primitive cell, 21.45 Å³ per atom, 5.55 g/cm³", "{\"group\": \"Fm-3m\", \"cell\": {\"a\": 5.557}, \"sites\": [[\"Ag\", \"4a\", 0, 0, 0], [\"Cl\", \"4b\", 0.5, 0.5, 0.5]]}", "Neighbours: Ag has 6 Cl at 2.78 Å [AgCl₆ octahedron]. Cl has 6 Ag at 2.78 Å. The shortest Ag–Ag distance is 3.93 Å.", "PET-MAD | r²SCAN | Fm-3m | 21.45 | −0.638 | −33 | −35", "PET-OMATPES | r²SCAN | Fm-3m | 21.33 | −0.625 | −42 | −31", "PET-OMat | PBE | Fm-3m | 21.98 | −0.426 | −29 | 24", "MACE-MPA-0 | PBE | Fm-3m | 22.26 | −0.429 | −25 | 25", "Each potential's energies are on its own scale. It relaxed the elements too, and the listed phases that were likeliest to compete: 2 compounds of other formulas and one other structure of this formula. In PET-MAD the energy above these competing phases is −33 meV per atom, which is the height above the mixture.", "In each potential, the lowest mixture is 94% Ag₇Cl₈ (structure by analogy, space group Fm-3m) and 6% elemental Ag (space group Fm-3m), by atoms. In PET-MAD and PET-OMATPES, the formula's lowest other listed structure is AgCl (structure by analogy, space group P6_3/mmc, relaxed from P6_3mc). In PET-OMat and MACE-MPA-0, it is AgCl (structure by analogy, space group P6_3mc).", "Relaxing the crystal took 2 steps in PET-MAD, 2 steps in PET-OMATPES (from PET-MAD's result), 3 steps in PET-OMat and 3 steps in MACE-MPA-0."]}, "run_times": {"this_calculation": ["The learned potentials MACE-MPA-0, PET-MAD, PET-OMat and PET-OMATPES, relaxation in each, 10 runs: from 14 s (2 atoms) to 39 s (11 atoms) on 4 vCPUs (AMD EPYC), summing to 4.0 min."]}}